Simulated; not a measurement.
{"formula": "LaPtO3", "space_group": "Pbcm", "property": "refractive index and optical absorption", "method": {"name": "r²SCAN by independent particles, moved to HSE06's gap, without excitons, local fields, phonons or spin–orbit coupling", "program": "dft", "known_error": "In our test on PbTe, whose gap spin–orbit coupling nearly closes, this method falsely made it a solar cell of 28% efficiency."}, "notes": ["Spin–orbit coupling, which is left out, may change the gap and this spectrum.", "The onsets share the error of HSE06's gap. In our one test on a magnet of a 4d or 5d metal HSE06's gap was about 2 eV wider than the measured one, and in 44 magnetic insulators of 3d metals it missed by 0.7 eV on average.", "Coordinates of k are in the reciprocal axes of the conventional cell.", "The remaining notes are on the crystal's structure and ground state.", "With spin–orbit coupling a gap in r²SCAN is usually too narrow, so it needn't be nearer the real one than the gap without.", "r²SCAN can choose the wrong magnetic order, or give one to a crystal that really has none."], "caution": "Some of these results are doubtful; see the notes after them.", "structure": {"cell": {"a": 4.054, "b": 13.081, "c": 5.648}, "sites": [["La", "4d", 0.2364, 0.0814, 0.25], ["Pt", "4d", 0.4326, 0.8314, 0.25], ["O", "4c", 0.36, 0.25, 0], ["O", "8e", 0.2441, 0.5791, 0.5085]], "relaxed_in": "r²SCAN", "starting_structure": "a calculated one from the Alexandria database"}, "values": {"refractive_index_at_long_wavelengths": 3.32, "electronic_permittivity": 11.8, "refractive_index_at_589_nm": 1.51, "refractive_index_at_589_nm_by_polarisation": {"along a": 2.11, "along b": 1.84, "along c": 0.57}, "birefringence_at_long_wavelengths": 2.114, "birefringence_at_589_nm": 1.547, "abbe_number": null, "onset_of_direct_absorption_at_1_per_μm_eV": 1.09, "onset_above_band_gap_eV": 0.07, "onset_of_direct_absorption_at_10_per_μm_eV": 1.14, "direct_absorption_at_589_nm_per_μm": 33, "efficiency_of_an_ideal_solar_cell_0.5_μm_thick_by_direct_absorption_percent": 29.6}, "ground_state": {"method": "r²SCAN", "program": "dft", "energy_above_hull_meV_per_atom": 54, "magnetic_order": "antiferromagnetic"}, "notes_on_the_results": {"notes": ["Spin–orbit coupling takes much of r²SCAN's gap, so this spectrum, which lacks it, may be far from the real one.", "Every transition is moved up by 0.88 eV, which makes the least direct gap 1.06 eV, as in HSE06. The band gap in HSE06 is 1.01 eV, and without phonons nothing is absorbed between the two.", "The transition across r²SCAN's least direct gap, at the zone-boundary point k = (0.5, 0.5, 0), is forbidden or nearly so: its Kane energy 2|p|²/m is under 0.01 eV. No transition at that point up to 3.0 eV higher has a mean Kane energy of 1 eV. But absorption is strong just above that gap, so the transition across the least direct gap doesn't describe the edge.", "The polarisations' onsets lie close together: their spread, from where one reaches 1 per μm to where all do, is 0.03 eV.", "Up to 8 eV, the mean ε₂, smoothed, has peaks of 25 at 1.4 eV, 2.0 at 3.4 eV and 3.1 at 4.9 eV.", "Light of 589 nm lies above the direct gap, so the index there is the real part of a complex one, which we haven't tested and which can change fast with the wavelength. The mean index rises by 0.0890 from 656 to 486 nm, for an Abbe number of 5.6, which doesn't count, since the crystal absorbs at or near those wavelengths.", "The mean indices, the absorption, its onsets and the efficiency are from n and k averaged over the three principal polarisations, whose permittivities are the eigenvalues of the complex tensor. The electronic permittivity is the mean of those eigenvalues in the static limit, and so needn't be the mean index squared. At 589 nm the three polarisations have indices of 0.57, 1.84 and 2.11, and coefficients 4πk/λ of 63, 31 and 3.8 per μm. Where the polarisations differ much, a real film or powder can be far from their mean, depending on its grains' size and orientation. For the first polarisation, ε₁ is negative, and a flat face would reflect 80% of the light, so the coefficient says how fast light dies away inside the crystal, and not how much of a beam is absorbed. Strong transitions at lower photon energies push at least one polarisation's ε₁ near or below zero there. Local fields and those transitions' lifetimes would move and weaken that resonance, so the values at this wavelength are only rough.", "Sunlight (AM1.5G) offers 47.6 mA/cm² above the band gap of 1.01 eV, of which a film 500 nm thick on a mirror, with no reflection at its front, absorbs 44.6. With only the radiative loss of a perfect absorber with that gap, a film's efficiency would be 29.6%. That is as uncertain as the absorption near the edge.", "The shift exceeds the gap that it corrects, so the strength of the absorption near the edge is uncertain. Where that absorption is strong, the index is uncertain too, even at long wavelengths. In a magnet one shift for all transitions is crude, and those within an ion's own shell, which colour many such crystals, are missing. If p, d or f levels of Pt form a band edge, spin–orbit coupling mixes them, which can brighten a weak or forbidden transition, though not one that parity forbids. r²SCAN misplaces the f levels of La, so the transitions from or to them are unreliable.", "HSE06 can hold up moments and open a false gap in a compound of a 4d or 5d metal that is really a metal, as many ruthenates and molybdates are.", "The remaining notes are on the crystal's structure and ground state.", "Without a U, the gap in r²SCAN of a compound with moments on an open d shell can be several times too narrow.", "The moments vanish in a run with spin–orbit coupling, so the magnetic order that is given may exist only without it."]}, "run_times": {"this_property": ["HSE06 single point with band energies (20 atoms, 30 k-points, bands at 6 k-points, spin-polarised): 11 min on 16 vCPUs (AMD EPYC).", "r²SCAN single point with independent-particle optics, 2 runs (20 atoms, 300 k-points, spin-polarised): 2.6 min (1 k-point for the optics, 92 empty bands) and 61 min (131 empty bands) on 16 vCPUs.", "Together these used 20 vCPU-hours."]}}